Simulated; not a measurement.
{"material": "ZrO2 with Al on 12.5% of the cation sites and compensating vacancies on 3.12% of the O sites, with the dopants in quasi-random arrangement 2, stress-free", "wanted": "its permittivity, stiffness and piezoelectric constants", "series": ["ZrO2 with 4 Al on cation sites and 2 anion vacancies, in a cell of 32 formula units, stress-free: the dopants' arrangement changes", "ZrO2 with 2n Al on cation sites and n anion vacancies, in a cell of 32 formula units, with the dopants in quasi-random arrangement 2, stress-free: the number n changes", "ZrO2 with 4 X on cation sites and 2 anion vacancies, in a cell of 32 formula units, with the dopants in quasi-random arrangement 2, stress-free: the element X changes"], "method": "Plane-wave PAW DFT in our DFT code, at 0 K, in a neutral periodic cell of 32 formula units, Zr28Al4O62, with a smooth cutoff centred at 570 eV (510 in HSE06). Structures were searched with the learned potential PET-MAD, and relaxed on the forces of r²SCAN+rVV10. The cations are in one fixed quasi-random arrangement. Vacancies and guest anions are on the lowest sites that a search of each stress-free phase found. The search for the tetragonal phase leans against forms in which Hf and Zr lose their eighth bond, so such a form can lie lower. The cell's edges are relaxed and its angles held, but for the monoclinic one. Values in r²SCAN, PBEsol, LDA and HSE06 are each relaxed again in that functional, on its own lattice. Gaps are between the last filled and the first empty level on four k-points that include Γ, after a search for lower electronic states. Optical permittivities and Born charges are by perturbation theory, on k-points that our DFT code refines. The ions' harmonic response, the stiffness and the Berry phases are by finite differences on the k-point (¼, ¼, ¼), and in HSE06 on those four points.", "definitions": "Permittivities are relative and at fixed strain, stiffnesses are at fixed field, and piezoelectric constants are the proper ones. All are those of one domain, with no part from moving walls, hopping defects or a change of phase. Axes 1, 2 and 3 are x, y and z, which lie along or near each cell's a, b and c. In the polar phase a is the long axis, and c points along the polarisation as counted from the fluorite structure. The tetragonal phase has a cell like the fluorite's, and its fourfold axis is that of its largest shift, which is usually a. d33f is along c, with the plane across it clamped. A mean is a third of the trace. The effective polar frequency is that at which one vibration with all the Born charges' strength would give the ions' part of the permittivity. The shifts are means along axis 3, for a field or a strain along it, and linearity is tested only there. Coordinations are Hoppe's effective ones.", "known_errors": ["Mean errors of r²SCAN+rVV10 against measurements at room temperature, with marks that were set beforehand: monoclinic and polar fluorites' static permittivity, 17% on 4 values (mark 25%); bulk yttria-stabilised zirconia's static permittivity, 21% on 4 values (mark 20%) and 44% on 1 change with doping, which misses; doped tetragonal and cubic films' static permittivity, 41% on 6 values (mark 25%), which misses; yttria-stabilised zirconia's optical permittivity, 9% on 1 value (mark 10%).", "For HfO2 and its alloys alone, the sizes were off by these amounts: static permittivity −31 to +145% (8 values).", "For ZrO2 and its alloys alone, the sizes were off by these amounts: static permittivity −11 to +27% (6 values); optical permittivity +9% (1 value).", "Laboratories differ by up to about half on these permittivities. Stiffnesses, piezoelectric constants, strained films and uncompensated vacancies weren't checked against measurements.", "Against denser k-meshes, in one or two doped cells, the semilocal permittivities, stiffnesses and e33 moved by 0.2% at most, and the shears' e by under 2%, but the one k-point splits tetragonal HfO2's two equal principal values by up to 6%.", "In 16 polar cells VASP, along our DFT code's patterns of shifts, differed on average by 2.9% in the ions' part of ε33, 3.7% in e33 and 0.6% in C33.", "In 3 doped hafnias, the standard deviation between two or three quasi-random arrangements was 0 to 2% in the monoclinic phase's mean static permittivity, 1 to 5% in the polar one's, 18 to 39% in the tetragonal one's and 7 to 43% in e33.", "In 5 doped zirconias, the standard deviation between two or three quasi-random arrangements was 0 to 1% in the monoclinic phase's mean static permittivity, 1 to 10% in the polar one's, 2 to 7% in the tetragonal one's and 3 to 32% in e33."], "doubts": ["Some of these results are doubtful; see the notes after them."], "phases": {"polar orthorhombic (Pca2₁)": {"mean_static_permittivity": {"r²SCAN+rVV10": 26.6, "r²SCAN": 27.6, "PBEsol": 27.5, "LDA": 26.7, "HSE06": 26.6}, "static_permittivity_11_22_33": {"r²SCAN+rVV10": [21.6, 27.3, 30.9], "r²SCAN": [22.1, 28.5, 32.2], "PBEsol": [22.8, 28.6, 31.1], "LDA": [21.7, 27.4, 31.0], "HSE06": [21.4, 27.4, 31.0]}, "mean_optical_permittivity": {"r²SCAN+rVV10": 4.83, "r²SCAN": 4.81, "PBEsol": 5.27, "LDA": 5.26, "HSE06": 4.49}, "e33_C_per_m2": {"r²SCAN+rVV10": -1.27, "r²SCAN": -1.29, "PBEsol": -1.13, "LDA": -1.25, "HSE06": -1.28}, "e31_C_per_m2": {"r²SCAN+rVV10": -1.38, "r²SCAN": -1.84, "PBEsol": -1.23, "LDA": -0.57, "HSE06": -1.99}, "e32_C_per_m2": {"r²SCAN+rVV10": -1.68, "r²SCAN": -1.8, "PBEsol": -1.53, "LDA": -1.49, "HSE06": -1.8}, "e15_C_per_m2": {"r²SCAN+rVV10": -0.2, "r²SCAN": -0.32, "PBEsol": -0.13, "LDA": 0.05, "HSE06": -0.32}, "e24_C_per_m2": {"r²SCAN+rVV10": 0.58, "r²SCAN": 0.58, "PBEsol": 0.66, "LDA": 0.66, "HSE06": 0.51}, "d33_pm_per_V": {"r²SCAN+rVV10": -1.7, "r²SCAN": -1.4, "PBEsol": -1.5, "LDA": -2.3, "HSE06": -1.3}, "d31_pm_per_V": {"r²SCAN+rVV10": -2.8, "r²SCAN": -5.2, "PBEsol": -2.4, "LDA": 0.4, "HSE06": -5.9}, "d32_pm_per_V": {"r²SCAN+rVV10": -3.2, "r²SCAN": -3.2, "PBEsol": -3.1, "LDA": -3.4, "HSE06": -3.1}, "d15_pm_per_V": {"r²SCAN+rVV10": -3.0, "r²SCAN": -6.6, "PBEsol": -1.5, "LDA": 2.0, "HSE06": -6.9}, "d24_pm_per_V": {"r²SCAN+rVV10": 8.2, "r²SCAN": 8.2, "PBEsol": 10.5, "LDA": 10.3, "HSE06": 6.8}, "d33f_pm_per_V": {"r²SCAN+rVV10": -3.45, "r²SCAN": -3.61, "PBEsol": -3.15, "LDA": -3.3, "HSE06": -3.5}, "C11_C22_C33_GPa": {"r²SCAN+rVV10": [320, 370, 381], "r²SCAN": [292, 363, 373], "PBEsol": [318, 357, 370], "LDA": [351, 377, 390], "HSE06": [287, 371, 380]}, "C23_C13_C12_GPa": {"r²SCAN+rVV10": [125, 100, 122], "r²SCAN": [120, 86, 108], "PBEsol": [123, 104, 123], "LDA": [131, 120, 141], "HSE06": [121, 80, 104]}, "C44_C55_C66_GPa": {"r²SCAN+rVV10": [69, 55, 89], "r²SCAN": [68, 45, 83], "PBEsol": [65, 55, 85], "LDA": [65, 61, 93], "HSE06": [71, 43, 83]}, "Hill_bulk_and_shear_moduli_GPa": {"r²SCAN+rVV10": [194, 86], "r²SCAN": [180, 80], "PBEsol": [192, 83], "LDA": [210, 87], "HSE06": [179, 81]}, "gap_eV": {"r²SCAN+rVV10": 3.72, "r²SCAN": 3.74, "PBEsol": 3.29, "LDA": 3.26, "HSE06": 4.94}, "lattice_constants_A": {"r²SCAN+rVV10": [5.217, 5.031, 5.043], "r²SCAN": [5.236, 5.043, 5.056], "PBEsol": [5.202, 5.023, 5.035], "LDA": [5.154, 4.988, 4.997], "HSE06": [5.221, 5.028, 5.043]}, "what_explains_them_in_r²SCAN+rVV10": {"volume_per_cation_site_A3": 33.09, "density_g_per_cm3": 5.73, "by_element": {"Al": {"coordination": 4.8, "bond_A": 1.884, "bader_charge_e": 2.59, "mean_born_charge_e": 3.3, "shift_against_O_pm_per_MV_per_cm": 0.97, "shift_against_O_pm_per_percent_of_strain": -1.29}, "Zr": {"coordination": 6.5, "bond_A": 2.135, "bader_charge_e": 2.69, "mean_born_charge_e": 5.29, "shift_against_O_pm_per_MV_per_cm": 1.13, "shift_against_O_pm_per_percent_of_strain": -0.89}, "O": {"coordination": 3.1, "bond_A": 2.093, "bader_charge_e": -1.38, "mean_born_charge_e": -2.6}}, "largest_shear_stress_that_the_held_shape_leaves_GPa": 1.4, "anions'_mean_polar_shift_A": 0.219, "vacancies'_and_guest_anions'_sites": [{"what": "anion vacancy", "bonded_sites": ["Al", "Al", "Zr", "Zr"], "nearest_dopant_A": 2.2, "nearest_vacancy_A": 3.1}, {"what": "anion vacancy", "bonded_sites": ["Al", "Al", "Zr"], "nearest_dopant_A": 2.1, "nearest_vacancy_A": 3.1}], "effective_polar_frequency_per_cm": 288, "ions'_part_of_the_permittivity_33": {"linear": 26.1, "between fields of ±1 MV/cm": 26.3}, "with_the_ions_clamped": {"e33_C_per_m2": 0.51, "C33_GPa": 434}, "ions'_part_of_e33_C_per_m2": {"linear": -1.78, "between strains of ±0.5%": -1.79}}}, "tetragonal (P4₂/nmc)": {"mean_static_permittivity": {"r²SCAN+rVV10": 32.4, "r²SCAN": 32.7, "PBEsol": 33.8, "LDA": 31.9, "HSE06": 30.8}, "static_permittivity's_principal_values": {"r²SCAN+rVV10": [20.3, 38.0, 39.0], "r²SCAN": [20.1, 38.7, 39.5], "PBEsol": [22.1, 38.0, 41.3], "LDA": [23.1, 34.2, 38.5], "HSE06": [20.1, 35.2, 37.1]}, "mean_optical_permittivity": {"r²SCAN+rVV10": 4.8, "r²SCAN": 4.77, "PBEsol": 5.23, "LDA": 5.25, "HSE06": 4.46}, "Hill_bulk_and_shear_moduli_GPa": {"r²SCAN+rVV10": [152, 60]}, "gap_eV": {"r²SCAN+rVV10": 4.41, "r²SCAN": 4.45, "PBEsol": 3.94, "LDA": 3.92, "HSE06": 5.65}, "lattice_constants_A": {"r²SCAN+rVV10": [5.174, 5.08, 5.055], "r²SCAN": [5.202, 5.092, 5.068], "PBEsol": [5.155, 5.07, 5.046], "LDA": [5.078, 5.028, 5.008], "HSE06": [5.184, 5.078, 5.054]}, "share_of_Hf_and_Zr_with_eight_bonds_of_those_that_vacancies_allow": {"r²SCAN+rVV10": 0.86, "r²SCAN": 0.81, "PBEsol": 0.86, "LDA": 1.0, "HSE06": 0.71}, "what_explains_them_in_r²SCAN+rVV10": {"volume_per_cation_site_A3": 33.21, "density_g_per_cm3": 5.709, "by_element": {"Al": {"coordination": 4.0, "bond_A": 1.795, "bader_charge_e": 2.58, "mean_born_charge_e": 3.05, "shift_against_O_pm_per_MV_per_cm": 0.6}, "Zr": {"coordination": 6.5, "bond_A": 2.143, "bader_charge_e": 2.69, "mean_born_charge_e": 5.31, "shift_against_O_pm_per_MV_per_cm": 1.51}, "O": {"coordination": 2.9, "bond_A": 2.076, "bader_charge_e": -1.38, "mean_born_charge_e": -2.59}}, "anions'_mean_tetragonal_shift_along_a_b_c_A": [0.28, 0.07, 0.08], "vacancies'_and_guest_anions'_sites": [{"what": "anion vacancy", "bonded_sites": ["Al", "Al", "Zr", "Zr"], "nearest_dopant_A": 2.1, "nearest_vacancy_A": 3.3}, {"what": "anion vacancy", "bonded_sites": ["Al", "Al", "Zr", "Zr"], "nearest_dopant_A": 2.1, "nearest_vacancy_A": 3.3}], "effective_polar_frequency_per_cm": 253, "ions'_part_of_the_permittivity_33": {"linear": 34.1, "between fields of ±1 MV/cm": 34.4}}}, "monoclinic (P2₁/c)": {"mean_static_permittivity": {"r²SCAN+rVV10": 18.9, "r²SCAN": 19.4, "PBEsol": 19.8, "LDA": 18.6, "HSE06": 18.8}, "static_permittivity's_principal_values": {"r²SCAN+rVV10": [15.9, 19.2, 21.7], "r²SCAN": [16.2, 19.6, 22.3], "PBEsol": [16.5, 20.0, 22.8], "LDA": [15.7, 18.8, 21.4], "HSE06": [16.0, 18.8, 21.5]}, "mean_optical_permittivity": {"r²SCAN+rVV10": 4.68, "r²SCAN": 4.64, "PBEsol": 5.07, "LDA": 5.06, "HSE06": 4.33}, "Hill_bulk_and_shear_moduli_GPa": {"r²SCAN+rVV10": [171, 89]}, "gap_eV": {"r²SCAN+rVV10": 4.13, "r²SCAN": 4.11, "PBEsol": 3.57, "LDA": 3.59, "HSE06": 5.25}, "lattice_constants_A": {"r²SCAN+rVV10": [5.243, 5.105, 5.16], "r²SCAN": [5.275, 5.125, 5.161], "PBEsol": [5.245, 5.101, 5.15], "LDA": [5.19, 5.058, 5.117], "HSE06": [5.27, 5.12, 5.138]}, "what_explains_them_in_r²SCAN+rVV10": {"angles_deg": [90.0, 90.0, 98.5], "volume_per_cation_site_A3": 34.15, "density_g_per_cm3": 5.553, "by_element": {"Al": {"coordination": 5.1, "bond_A": 1.901, "bader_charge_e": 2.59, "mean_born_charge_e": 3.3, "shift_against_O_pm_per_MV_per_cm": 0.47}, "Zr": {"coordination": 6.6, "bond_A": 2.133, "bader_charge_e": 2.68, "mean_born_charge_e": 5.21, "shift_against_O_pm_per_MV_per_cm": 0.55}, "O": {"coordination": 3.2, "bond_A": 2.096, "bader_charge_e": -1.38, "mean_born_charge_e": -2.57}}, "largest_shear_stress_that_the_held_shape_leaves_GPa": 1.9, "vacancies'_and_guest_anions'_sites": [{"what": "anion vacancy", "bonded_sites": ["Al", "Al", "Zr"], "nearest_dopant_A": 2.1, "nearest_vacancy_A": 2.6}, {"what": "anion vacancy", "bonded_sites": ["Al", "Al", "Zr"], "nearest_dopant_A": 2.1, "nearest_vacancy_A": 2.6}], "effective_polar_frequency_per_cm": 350, "ions'_part_of_the_permittivity_33": {"linear": 14.4, "between fields of ±1 MV/cm": 14.4}}}}, "changes": {"from": "ZrO2 with Al on 12.5% of the cation sites and compensating vacancies on 3.12% of the O sites, stress-free", "the tetragonal phase's mean static permittivity": {"r²SCAN+rVV10": 5.9, "r²SCAN": 4.9, "PBEsol": 5.7, "LDA": 5.9, "HSE06": 3.6, "methods_agree_on_the_sign": "yes", "note": "In at least one method the other case's tetragonal cell is far from its pure phase."}, "the monoclinic phase's mean static permittivity": {"r²SCAN+rVV10": -0.6, "r²SCAN": -1.1, "PBEsol": -0.3, "LDA": -0.3, "HSE06": -0.3, "methods_agree_on_the_sign": "yes"}}, "r²SCAN+rVV10_structure_of_the_polar_phase": {"cell_A": [[10.434, 0.0, 0.0], [0.0, 10.063, 0.0], [0.0, 0.0, 10.087]], "fractional_positions": {"Al": "0.0174 0.9843 0.9943; 0.0301 0.7679 0.7405; 0.7496 0.9835 0.2869; 0.7343 0.4994 0.7388", "Zr": "0.9839 0.9857 0.4968; 0.0066 0.7597 0.2427; 0.9873 0.5382 0.9594; 0.9833 0.4883 0.5104; 0.0079 0.2484 0.7535; 0.0086 0.2465 0.2436; 0.7635 0.0039 0.7427; 0.7505 0.7569 0.0000; 0.7408 0.7459 0.5107; 0.7704 0.4896 0.2527; 0.7330 0.2891 0.9830; 0.7336 0.2573 0.4995; 0.4983 0.9921 0.0087; 0.4849 0.9874 0.5053; 0.5204 0.7559 0.7575; 0.5221 0.7572 0.2564; 0.4820 0.4989 0.0048; 0.4841 0.4901 0.4985; 0.5085 0.2589 0.7495; 0.5189 0.2503 0.2475; 0.2656 0.9872 0.7530; 0.2666 0.9879 0.2524; 0.2378 0.7558 0.0010; 0.2320 0.7509 0.5020; 0.2570 0.4896 0.7517; 0.2575 0.4871 0.2527; 0.2322 0.2521 0.0036; 0.2314 0.2537 0.5005", "O": "0.8946 0.8581 0.6473; 0.8532 0.8546 0.3713; 0.9045 0.8755 0.0790; 0.9156 0.6992 0.8639; 0.8152 0.5811 0.5988; 0.9255 0.6006 0.3447; 0.8366 0.6023 0.0936; 0.8466 0.4151 0.8530; 0.8881 0.3345 0.6153; 0.8634 0.3539 0.3686; 0.8785 0.3389 0.1103; 0.9207 0.0774 0.8591; 0.8158 0.0834 0.5675; 0.9148 0.0811 0.3118; 0.6394 0.8963 0.8821; 0.6381 0.8874 0.6311; 0.6154 0.8881 0.3853; 0.6616 0.9019 0.1443; 0.6756 0.6452 0.8252; 0.5650 0.6564 0.5781; 0.6780 0.6451 0.3380; 0.5792 0.6678 0.0740; 0.6008 0.3970 0.8729; 0.6349 0.3973 0.6284; 0.6131 0.3829 0.3740; 0.6349 0.4068 0.1214; 0.6925 0.1757 0.8112; 0.5689 0.1553 0.5774; 0.6784 0.1429 0.3257; 0.5942 0.1599 0.0673; 0.3714 0.8574 0.8809; 0.3864 0.8519 0.6297; 0.3627 0.8541 0.3787; 0.3976 0.8585 0.1290; 0.4161 0.5992 0.8286; 0.3144 0.5857 0.5759; 0.4293 0.5910 0.3248; 0.3218 0.5947 0.0815; 0.3551 0.3578 0.8745; 0.3824 0.3546 0.6234; 0.3608 0.3524 0.3738; 0.3903 0.3554 0.1229; 0.4405 0.0879 0.8286; 0.3178 0.0887 0.5782; 0.4303 0.0903 0.3276; 0.3326 0.0947 0.0798; 0.1095 0.8891 0.8725; 0.1364 0.8829 0.6279; 0.1090 0.8852 0.3727; 0.1456 0.8875 0.1224; 0.1529 0.6406 0.8435; 0.0655 0.6489 0.6009; 0.1724 0.6505 0.3344; 0.0823 0.6453 0.0947; 0.1001 0.3864 0.8770; 0.1311 0.3815 0.6302; 0.1085 0.3851 0.3790; 0.1400 0.3750 0.1310; 0.1796 0.1537 0.8236; 0.0659 0.1439 0.5834; 0.1721 0.1457 0.3314; 0.0679 0.1357 0.0726"}}, "notes_on_the_results": {"doubts": ["In r²SCAN and HSE06 the polar cell lies 27 to 28% of the way from the pure phase to the tetragonal phase, so its piezoelectric constants can be far from an undistorted one's.", "In HSE06 the tetragonal cell has distorted with the cell's own period, and only 71% of the Hf and Zr that could have eight bonds keep them. That can halve its permittivity. The other methods are in a less distorted form."]}, "run_times": ["one phase's search with PET-MAD, and its r²SCAN+rVV10 relaxations in our DFT code, 4 runs (94 atoms): 1,088 to 4,550 s each on 8 vCPUs (AMD EPYC, AMD EPYC 9755).", "one phase's search with PET-MAD, and its r²SCAN+rVV10 relaxations in our DFT code, 2 runs (94 atoms): 1,387 to 1,430 s each on 4 vCPUs (AMD EPYC).", "r²SCAN+rVV10 relaxations and responses to fields and strains, for 3 phases, in our DFT code (94 atoms): 4,192 s on 16 vCPUs (AMD EPYC 9755).", "the phases relaxed again in r²SCAN, in our DFT code, with steps from PET-MAD (94 atoms): 157 s on 8 vCPUs (AMD EPYC).", "r²SCAN relaxations and responses to fields and strains, for 3 phases, in our DFT code (94 atoms): 1,512 s on 16 vCPUs (AMD EPYC).", "the phases relaxed again in PBEsol, in our DFT code, with steps from PET-MAD (94 atoms): 140 s on 8 vCPUs (Intel Xeon).", "PBEsol relaxations and responses to fields and strains, for 3 phases, in our DFT code (94 atoms): 814 s on 16 vCPUs (AMD EPYC).", "the phases relaxed again in LDA, in our DFT code, with steps from PET-MAD (94 atoms): 125 s on 8 vCPUs (AMD EPYC).", "LDA relaxations and responses to fields and strains, for 3 phases, in our DFT code (94 atoms): 753 s on 16 vCPUs (AMD EPYC).", "HSE06 relaxations and responses to fields and strains, for 3 phases, in our DFT code (94 atoms): 336 s on one H100."]}